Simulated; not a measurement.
{"formula": "ThSe2Cl2", "space_group": "C2/m", "property": "effective masses", "method": {"name": "r²SCAN+rVV10 without spin–orbit coupling or phonons, as the bare bands' conductivity masses, averaged over each edge's carriers at 300 K", "program": "The DFT code and BoltzTraP2 26.3.1", "known_error": "We have no test on the bands of thorium, whose masses depend strongly on the functional."}, "notes": ["The layers lie in the ab plane.", "A carrier's mass is the harmonic mean over directions.", "The distance to the next band is the least at one k-point, among the states within 0.1 eV of the edge.", "Values are capped at 50 mₑ. A heavier mass is only rough, and the interpolation's noise can make it far too light.", "In reality an actinide's 5f bands are much changed by spin–orbit coupling and by correlation, which are left out, so the figures for any edge that is made of them are only a rough guide.", "Coordinates of k are in the reciprocal axes of the conventional cell.", "The remaining notes are on the crystal's structure and ground state.", "The gap in r²SCAN+rVV10 is typically 20 to 30% too narrow, by our tests."], "caution": "The crystal's structure or ground state is in some doubt; see the notes after the results.", "structure": {"cell": {"a": 6.933, "b": 13.336, "c": 6.804, "beta": 110.84}, "sites": [["Th", "4g", 0, 0.1477, 0], ["Se", "4i", 0.1476, 0, 0.3514], ["Se", "4i", 0.3442, 0, 0.1292], ["Cl", "8j", 0.2759, 0.2875, 0.2512]], "relaxed_in": "r²SCAN+rVV10", "starting_structure": "a calculated one from the Open Quantum Materials Database"}, "values": {"electron_mass_mₑ": 0.47, "electron_masses_by_direction_mₑ": {"along [10−1]": 0.17, "at 2° from [101]": 2.5, "along b": 25}, "electron_mass_within_layers_mₑ": 0.47, "electron_density_of_states_mass_mₑ": 2.0, "effective_density_of_conduction_states_at_300_K_per_cm3": 7.1e+19, "conduction_bottom_at": "near k = (0.5, 0, −0.5)", "distance_to_the_next_conduction_band_eV": 0.77, "hole_mass_mₑ": 1.3, "hole_masses_by_direction_mₑ": {"at 2° from [101]": 0.6, "at 3° from [10−1]": 1.7, "along b": "over 50"}, "hole_mass_within_layers_mₑ": 2.0, "hole_density_of_states_mass_mₑ": 5.1, "effective_density_of_valence_states_at_300_K_per_cm3": 2.9e+20, "valence_top_at": "near k = (0.19, 0.9, −0.19)", "distance_to_the_next_valence_band_eV": 0.58}, "ground_state": {"method": "r²SCAN+rVV10", "program": "dft", "energy_above_hull_meV_per_atom": 31, "magnetic_order": "none"}, "notes_on_the_results": {"notes": ["The valence band comes within 0.02 eV of its top at a point near k = (0.19, 0, −0.19) too.", "Holes, whose edge lies at a point near k = (0.19, 0.9, −0.19): 0.60 mₑ at 2° from [101], 1.67 at 3° from [10−1] and 1200 along b, with a harmonic mean of 1.32. Within the layers the mass runs from 1.02 mₑ along a to 1200 along b, with a harmonic mean of 2.03, or 1.99 with the heavier counted as 50. Their band comes within 0.02 eV of that edge at a point near k = (0.19, 0, −0.19). Their density-of-states mass, with all bands and valleys, is 5.07 mₑ. At the edge's own wavevector, the next band lies 0.73 eV lower. Among the states within 0.1 eV of the edge, that vertical distance falls to about 0.58 eV.", "The remaining notes are on the crystal's structure and ground state.", "The crystal's relaxation moved far from the starting structure."]}, "run_times": {"this_property": ["r²SCAN+rVV10 single point with band energies, 6 runs (10 atoms, 36 k-points): from 6 s (bands at 63 k-points) to 26 s (bands at 320 k-points) on 16 vCPUs, summing to 75 s.", "r²SCAN+rVV10 single point with band energies (10 atoms, 36 k-points, bands at 2 k-points): 6 s on 4 vCPUs (AMD EPYC).", "BoltzTraP2, band interpolation and Boltzmann transport (10 atoms, 2 bands, 684 irreducible k-points): 30 s on 4 vCPUs (AMD EPYC).", "Together these used 22 vCPU-minutes."]}}